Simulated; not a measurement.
{"formula": "NdYBr3", "space_group": "C2/m", "property": "effective masses", "method": {"name": "r²SCAN+rVV10 without spin–orbit coupling or phonons, as the bare bands' conductivity masses, averaged over each edge's carriers at 300 K", "program": "Our DFT code and BoltzTraP2 26.3.1", "known_error": "We have no test with 4f electrons in the core, and in our tests against HSE06 with spin–orbit coupling, r²SCAN's mean masses were 8% off for the electrons of 12 semiconductors and 13% off for the holes of nine, which were mostly too light."}, "notes": ["A carrier's mass is the harmonic mean over directions.", "The distance to the next band is the least at one k-point, among the states within 0.1 eV of the edge.", "Real 4f levels, which are left out, can lie within the gap, and then take the place of a band edge.", "Values are capped at 50 mₑ. A heavier mass is only rough, and the interpolation's noise can make it far too light.", "Coordinates of k are in the reciprocal axes of the conventional cell.", "The remaining notes are on the crystal's structure and ground state.", "Nd is calculated as trivalent, with its 4f electrons held in the core, so their moment and levels are left out. Its PAW file is pslibrary's, regenerated with an added f projector that was set by agreement with VASP.", "Nd is really divalent in salts such as its diiodide, but is held trivalent here. This crystal's salt-forming anions can't take three electrons from each Nd, so it may really hold Nd²⁺, with another gap, volume and energy, or lie above a mixture that does."], "caution": "Some of these results are doubtful; see the notes after them.", "structure": {"cell": {"a": 16.342, "b": 3.959, "c": 10.897, "beta": 118.89}, "sites": [["Nd", "4i", 0.137, 0, 0.2894], ["Y", "4i", 0.4169, 0, 0.0483], ["Br", "4i", 0.0521, 0, 0.7396], ["Br", "4i", 0.2267, 0, 0.114], ["Br", "4i", 0.3457, 0, 0.4859]], "relaxed_in": "r²SCAN+rVV10", "starting_structure": "a calculated one from the Alexandria database"}, "values": {"electron_mass_mₑ": 1.8, "electron_masses_by_direction_mₑ": {"along b": 0.97, "along c": 1.7, "normal to the bc plane": 20}, "electron_density_of_states_mass_mₑ": 4.1, "effective_density_of_conduction_states_at_300_K_per_cm3": 2.1e+20, "conduction_bottom_at": "near k = (0, 0.4, 0)", "distance_to_the_next_conduction_band_eV": 0.02, "hole_mass_mₑ": 2.9, "hole_masses_by_direction_mₑ": {"along b": 1.4, "along a": 3.6, "normal to the ab plane": "over 50"}, "hole_density_of_states_mass_mₑ": 6.4, "effective_density_of_valence_states_at_300_K_per_cm3": 4.1e+20, "valence_top_at": "near k = (0.05, 0.28, −0.07)", "distance_to_the_next_valence_band_eV": 0.14}, "ground_state": {"method": "r²SCAN+rVV10", "program": "our DFT code", "energy_above_hull_meV_per_atom": 0, "magnetic_order_without_4f_moments": "none"}, "notes_on_the_results": {"notes": ["Holes, whose edge lies at a point near k = (0.05, 0.28, −0.07): 1.37 mₑ along b, 3.61 along a and 51 normal to the ab plane, with a harmonic mean of 2.92. Their density-of-states mass, with all bands and valleys, is 6.40 mₑ. At the edge's own wavevector, the next band lies 0.35 eV lower. Among the states within 0.1 eV of the edge, that vertical distance falls to about 0.14 eV.", "HSE06 puts the valence top near k = (0, 0.22, 0), so the holes' masses may differ from these.", "The remaining notes are on the crystal's structure and ground state.", "The crystal's strongest bonds, judged by their lengths, formed layers before its relaxation, and now form a three-dimensional network."]}, "run_times": {"this_property": ["Our DFT code, r²SCAN+rVV10 single point with band energies, 6 runs (10 atoms, 81 k-points): from 8 s (bands at 46 k-points) to 19 s (bands at 320 k-points) on 16 vCPUs (Intel Xeon), summing to 82 s.", "Our DFT code, r²SCAN+rVV10 single point with band energies (10 atoms, 81 k-points, bands at 2 k-points): 17 s on 4 vCPUs (Intel Xeon).", "BoltzTraP2, band interpolation and Boltzmann transport (10 atoms, 5 bands, 606 irreducible k-points): 24 s on 4 vCPUs (Intel Xeon).", "Together these used 25 vCPU-minutes."]}}